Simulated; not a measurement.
{"formula": "Sc2Co2Cu", "space_group": "P4/mbm", "property": "magnetic moments under pressure", "method": {"name": "r²SCAN, from cells of slightly less and more volume with the shape and atoms relaxed, at 0 K", "program": "dft", "known_error": "In our tests of r²SCAN on three strongly magnetic metals, the net moment's fall with pressure was within 12% of the measured one in two of them, but three times too small in YFe₂, and in 29 crystals whose d ln m/d ln V was 1 or more, another meta-GGA found no magnetic order in half, and typically differed by a factor of two in the rest."}, "notes": ["The remaining notes are on the crystal's structure and ground state.", "r²SCAN puts the magnetic metals Cr, Fe and Co too low in energy beside many of their compounds, so one that has been made can seem unstable, most of all where that element is among its competing phases.", "r²SCAN can give a metal moments that are too large, or that the real one lacks, and can choose the wrong order."], "structure": {"cell": {"a": 6.614, "c": 3.531}, "sites": [["Sc", "4g", 0.1756, 0.6756, 0], ["Co", "4h", 0.3743, 0.8743, 0.5], ["Cu", "2b", 0, 0, 0.5]], "relaxed_in": "r²SCAN", "starting_structure": "a calculated one from the Alexandria database"}, "values": {"log_moment_slope_with_log_volume": 1.98, "hydrostatic_bulk_modulus_GPa": 97.1}, "ground_state": {"method": "r²SCAN", "program": "dft", "energy_above_hull_meV_per_atom": 174, "magnetic_order": "ferromagnetic"}, "notes_on_the_results": {"notes": ["With 2% less and more volume (steps of 0.02 in ln V), and the shape and atoms relaxed, in the same magnetic order, the pressure changes by +2.01 and −1.87 GPa, which is a bulk modulus of 97.1 GPa. Each 1% of volume changes a by 0.36% and c by 0.29%.", "The integral of the spin density's size, which is 0.73 μB per atom, changes by −4.15% when squeezed and by +3.78% when stretched, so d ln m/d ln V is 1.98. The net moment changes by −0.061 and +0.052 μB per formula unit."]}, "run_times": {"this_property": ["r²SCAN relaxation in a fixed cell, 7 runs (10 atoms, 576 k-points, spin-polarised): from 23 s (2 steps) to 55 s (3 steps) on 16 vCPUs (Intel Xeon), summing to 3.9 min."]}}